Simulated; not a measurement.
{"formula": "BaY2F8", "space_group": "C2/m", "property": "effective masses", "method": {"name": "r²SCAN without spin–orbit coupling or phonons, as the bare bands' conductivity masses, averaged over each edge's carriers at 300 K", "program": "The DFT code and BoltzTraP2 26.3.1", "known_error": "We have no test on bands as narrow as its holes', whose masses depend strongly on the functional, and whose real carriers often hop as small polarons, while in our tests the electrons' masses of 12 semiconductors were 8% off HSE06's."}, "notes": ["A carrier's mass is the harmonic mean over directions.", "The distance to the next band is the least at one k-point, among the states within 0.1 eV of the edge.", "A density-of-states mass gives the effective density of states at 300 K, and can lie under the conductivity mass where a band isn't parabolic.", "Coordinates of k are in the reciprocal axes of the conventional cell.", "The remaining notes are on the crystal's structure and ground state.", "The gap of a halide in r²SCAN is typically 25 to 35% too narrow, by our tests."], "structure": {"cell": {"a": 6.979, "b": 10.497, "c": 4.267, "beta": 99.88}, "sites": [["Ba", "2a", 0, 0, 0], ["Y", "4h", 0, 0.3239, 0.5], ["F", "4g", 0, 0.2587, 0], ["F", "4i", 0.3913, 0, 0.2216], ["F", "8j", 0.1873, 0.1398, 0.5629]], "relaxed_in": "r²SCAN", "starting_structure": "a calculated one from the Materials Project"}, "values": {"electron_mass_mₑ": 1.3, "electron_masses_by_direction_mₑ": {"at 8° from the normal to the ab plane": 1.1, "at 8° from a": 1.3, "along b": 1.8}, "electron_density_of_states_mass_mₑ": 1.3, "effective_density_of_conduction_states_at_300_K_per_cm3": 3.5e+19, "conduction_bottom_at": "Γ", "distance_to_the_next_conduction_band_eV": 0.38, "hole_mass_mₑ": 14, "hole_masses_by_direction_mₑ": {"at 2° from [10−1]": 12, "along b": 12, "at 26° from the normal to the ab plane": 24}, "hole_density_of_states_mass_mₑ": 9.4, "effective_density_of_valence_states_at_300_K_per_cm3": 7.3e+20, "valence_top_at": "zone-boundary point k = (0, 1, 0.5)", "distance_to_the_next_valence_band_eV": 0.2}, "ground_state": {"method": "r²SCAN", "program": "dft", "energy_above_hull_meV_per_atom": 0, "magnetic_order": "none"}, "run_times": {"this_property": ["r²SCAN single point with band energies (11 atoms, 72 k-points, bands at 109 k-points): 12 s on 4 vCPUs (AMD EPYC).", "r²SCAN single point with band energies, 4 runs (11 atoms, 72 k-points): from 8 s (bands at 129 k-points) to 14 s (bands at 301 k-points) on 16 vCPUs (AMD EPYC), summing to 42 s.", "BoltzTraP2, band interpolation and Boltzmann transport (11 atoms, 6 bands, 499 irreducible k-points): 7 s on 4 vCPUs (AMD EPYC).", "Together these used 12 vCPU-minutes."]}}